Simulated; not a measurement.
{"formula": "LaScRuSi2", "space_group": "I-4m2", "property": "band gap", "method": {"name": "HSE06, without phonons or spin–orbit coupling", "program": "dft", "known_error": "In our tests HSE06 closed several narrow gaps, of up to 0.3 eV, and an optical one of 0.75 eV. A zero can also be false where the real crystal has a lower symmetry."}, "structure": {"cell": {"a": 4.142, "c": 11.365}, "sites": [["La", "2a", 0, 0, 0], ["Sc", "2c", 0, 0.5, 0.25], ["Ru", "2d", 0, 0.5, 0.75], ["Si", "4e", 0, 0, 0.3916]], "relaxed_in": "r²SCAN", "starting_structure": "a calculated one from the Alexandria database"}, "values": {"band_gap_eV": 0.0}, "ground_state": {"method": "r²SCAN", "program": "dft", "energy_above_hull_meV_per_atom": 113, "band_gap_eV": 0.0, "magnetic_order": "none"}, "run_times": {"this_property": ["HSE06 single point with band energies (5 atoms, 147 k-points, bands at 9 k-points): 14 s on 16 vCPUs (AMD EPYC)."]}}